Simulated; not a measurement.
{"formula": "PbPmInBr6", "space_group": "P-31c", "property": "relaxed structure and formation energy", "method": {"name": "r²SCAN+rVV10", "program": "Our DFT code, and our DFT code for spin–orbit coupling"}, "notes": ["A learned potential took the relaxation's first steps, and DFT finished it. No distortion of lower symmetry was looked for, except any that an order of spins or orbitals brings, so the crystal may be unstable against one.", "The values with spin–orbit coupling rest on a further run, with no atom moved. All the others leave it out. In our tests on four compounds of Pb, formation energies lay 0.12 eV per atom below measured enthalpies on average without the coupling, and 0.03 below with it.", "The hull is built from a list of measured and predicted phases of these elements, in the same method. Most of those were relaxed by a learned potential and then loosely by DFT, which in a few left the potential's cell as it was.", "The density takes Pm's mass number as 145.", "Through its 6 Br, Pb shares edges with 3 Pm, and corners with 6 In. Through its 6 Br, Pm shares edges with 3 Pb, and corners with 6 In. Through its 6 Br, In shares corners with 6 Pb and 6 Pm.", "Our list of phases has no other structure of this formula, so none was compared.", "Pm is calculated as trivalent, with its 4f electrons held in the core, so their moment and levels are left out. Its PAW file is pslibrary's, regenerated with an added f projector that was set by agreement with VASP.", "Promethium has no stable isotope, so this crystal is radioactive.", "The gap in r²SCAN+rVV10 is usually too narrow, but the 4f levels that are left out, above all Pr's and Tb's, can really lie inside a wide gap, and make the real one narrower still.", "With spin–orbit coupling a gap in r²SCAN+rVV10 is usually too narrow, so it needn't be nearer the real one than the gap without."], "structure": {"cell": {"a": 7.615, "c": 13.401}, "sites": [["Pb", "2c", "1/3", "2/3", 0.25], ["Pm", "2d", "2/3", "1/3", 0.25], ["In", "2b", 0, 0, 0], ["Br", "12i", 0.0143, 0.3704, 0.626]], "relaxed_in": "r²SCAN+rVV10", "before_relaxation": {"source": "a calculated one from the Alexandria database", "space_group": "P-31c", "cell": {"a": 7.7, "c": 14.161}, "sites": [["Pb", "2c", "1/3", "2/3", 0.25], ["Pm", "2d", "2/3", "1/3", 0.25], ["In", "2b", 0, 0, 0], ["Br", "12i", 0.016, 0.3706, 0.6321]]}}, "values": {"formation_energy_eV_per_atom": -1.427, "energy_above_hull_meV_per_atom": 59, "band_gap_eV": 3.2, "gap_is_direct": false, "least_direct_gap_eV": 3.33, "density_g_per_cm3": 4.67, "volume_Å3_per_atom": 37.38, "magnetic_order_without_4f_moments": "none", "formation_energy_with_spin_orbit_eV_per_atom": -1.392, "band_gap_with_spin_orbit_eV": 2.6, "least_direct_gap_with_spin_orbit_eV": 2.6, "dimensions_of_bonding": 3, "is_polar": false, "nearest_neighbours_Å": {"Pm–Br": 2.88, "Pb–Br": 3.02, "In–Br": 3.24}, "neighbours": {"Pb": "6 Br at 3.02 Å [PbBr₆ octahedron, angles 81 to 94°]", "Pm": "6 Br at 2.88 Å [PmBr₆ octahedron, angles 86 to 94°]", "In": "6 Br at 3.24 Å [InBr₆ octahedron, angles 85 to 95°]", "Br": "1 Pm at 2.88 Å, 1 Pb at 3.02 Å and 1 In at 3.24 Å"}, "lowest_mixture_of_other_formulas": [{"formula": "PmBr3", "space_group": "Cmcm", "share_of_atoms": 0.444, "formation_energy_eV_per_atom": -2.172, "structure_is_by_analogy": true}, {"formula": "Pb2InBr5", "space_group": "P2_1/c", "share_of_atoms": 0.444, "formation_energy_eV_per_atom": -0.985, "structure_is_by_analogy": true}, {"formula": "InBr", "space_group": "Cmcm", "share_of_atoms": 0.111, "formation_energy_eV_per_atom": -0.741, "structure_is_from": "the Materials Project"}], "energy_above_that_mixture_meV_per_atom": 59}, "notes_on_the_results": {"notes": ["The formation energy is relative to fcc Pb, double hcp Pm, fcc In and solid Br₂.", "Formation energies here have false steps from one lanthanide to the next. The energy above the hull mostly cancels these steps. These calculations overstate the lanthanides' contraction. In our r²SCAN tests against measured cells, insulators' volumes were typically 2% too large with Pr or Nd and 1 to 2% too small with Dy to Tm, against 0.5% too large with Y, La or Lu.", "No moments survive from a start with parallel spins.", "The band gap is indirect, from Γ to M. The least direct gap lies at Γ.", "The earlier builds can't add it with PAW files that hold 4f electrons in the core. The two runs' gaps are 2.61 eV with the coupling and 3.20 eV without it, and the gap that is given adds that change to the ground state's own."], "on_the_method": {"known_error": "On compounds with a large volume per atom in our tests, it missed measured formation enthalpies by 0.06 eV per atom and volumes by 1.7% on average. Its competing phases and elements may have used any of our builds. Put on one zero, their energies agreed within 0.13 meV per atom in nine of ten, but about one magnetic run in fifty ended in another state."}}, "run_times": {"relaxation_and_ground_state": ["The learned potential PET-OMat, first guess at the structure, which DFT may not use (18 atoms): 13 s on 4 vCPUs (Intel Xeon).", "Our DFT code, r²SCAN+rVV10 single point (18 atoms, 18 k-points, spin-polarised): 42 s on 4 vCPUs (Intel Xeon).", "Our DFT code, r²SCAN+rVV10 relaxation, 2 runs (18 atoms): 13 s (75 k-points, 2 steps) and 15 s (18 k-points, 7 steps) on 16 vCPUs (Intel Xeon).", "Our DFT code, r²SCAN+rVV10 single point with band energies, 3 runs (18 atoms, 18 k-points): from 13 s (bands at 30 k-points) to 21 s (bands at 19 k-points) on 16 vCPUs (Intel Xeon), summing to 47 s.", "Our DFT code, r²SCAN+rVV10 single point with band energies (18 atoms, 12 k-points, bands at 9 k-points): 18 s on 16 vCPUs (Intel Xeon).", "Our DFT code, r²SCAN+rVV10+SOC single point with band energies (18 atoms, 12 k-points, bands at 9 k-points, with a search for the band edges over many further k-points): 50 s on 16 vCPUs (Intel Xeon).", "Together these used 42 vCPU-minutes."]}}